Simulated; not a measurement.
{"formula": "BaLa2Mg", "space_group": "P4mm", "property": "optical response and colour of a metal", "method": {"name": "r²SCAN", "program": "dft", "known_error": "In our tests on 21 metals, its reflectance near 633 nm missed the measured one by 4 percentage points in the median, but by 19 to 28 in copper, TiN and AuAl₂, and in an earlier test by 38 in VN."}, "notes": ["The spectrum is that of independent particles, without local fields or spin–orbit coupling. The free electrons' damping isn't calculated, but taken as 0.1 eV. The transitions between bands are smeared by 0.1 eV, and their lifetimes, which would smooth peaks and dips, are left out.", "A reflectance is a flat surface's at normal incidence, and the colour is that of its mirror reflection in daylight. They and ε are means over polarisations. The film is free-standing and has that mean ε, and the sunlight is AM1.5G. The sphere is far smaller than the wavelength, and a value for a range is a mean over photon energy.", "These are the figures of the magnetic order that is given, and can change much with that order. The plasma energy and colour can be far off if the moments are false. r²SCAN misplaces the f levels of La, so the transitions from or to them are unreliable.", "The lowest plasmon is taken as the first energy at which ε₁ rises through zero with an ε₂ under 2, or under 5 if that zero is sharp. The strongest peak of energy loss can lie far higher. Over 8 eV ε₁ often grazes zero, so the plasmon can be many eV wide, and another zero could have counted. Its energy hasn't been tested against measurement.", "The remaining notes are on the crystal's structure and ground state.", "r²SCAN can give a metal moments that are too large, or that the real one lacks, and can choose the wrong order."], "structure": {"cell": {"a": 4.007, "c": 10.041}, "sites": [["Ba", "1a", 0, 0, 0], ["La", "1a", 0, 0, 0.4379], ["La", "1b", 0.5, 0.5, 0.6688], ["Mg", "1b", 0.5, 0.5, 0.2461]], "relaxed_in": "r²SCAN", "starting_structure": "a calculated one from the Alexandria database"}, "values": {"unscreened_plasma_energy_of_free_electrons_eV": 2.54, "least_unscreened_plasma_energy_over_polarisations_eV": 2.39, "polarisation_of_plasmon_and_onset": "none, as they are those of the mean ε", "lowest_plasmon_eV": 8.96, "interband_onset_eV": null, "reflectance_percent": {"450 nm": 60, "550 nm": 62, "633 nm": 65, "650 nm": 64}, "permittivity_at_633_nm": {"ε1": -10, "ε2": 16}, "interband_ε2": {"0.5 eV": 76, "0.75 eV": 62, "1 eV": 43, "1.25 eV": 29, "1.5 eV": 22, "2 eV": 15, "3 eV": 6.1, "5 eV": 2.5}, "plasmonic_quality_−ε1/ε2_at_633_nm": 0.61, "colour_CIELAB": {"L*": 83, "a*": 1, "b*": 2, "C*": 2}, "sunlight_absorbed_by_an_opaque_piece_percent": 35, "daylight_through_a_10_nm_film_percent": 32, "width_of_hyperbolic_range_eV": 0.0, "absorption_of_a_small_sphere_in_water_um2_per_um3": {"400 to 700 nm": 26, "700 to 1350 nm": 5.2}, "mean_interband_ε2_from_800_to_2500_nm": 45}, "ground_state": {"method": "r²SCAN", "program": "dft", "energy_above_hull_meV_per_atom": 79, "magnetic_order": "ferromagnetic"}, "notes_on_the_results": {"notes": ["The free electrons' plasma energy is 2.54 eV (2.6 across c and 2.4 along c). The mean ε₁ first rises through zero at 0.27 eV, but with an ε₂ of 99 that is too damped to count as a plasmon. The lowest zero that is sharp, or has little loss, is the plasmon at 8.96 eV.", "The mean ε₂ of the transitions between bands is already over 1 at 0.3 eV, the lowest energy that is looked at, so no onset is given. A clear window, in which it stays under 1 just above the plasmon, is looked for only where the plasmon lies under 5 eV.", "At 633 nm, depending on the polarisation, it reflects 67% across c and 61% along c, a contrast of 5 points by the unrounded values.", "Between 0.5 and 5 eV, a small sphere of it in water absorbs with its most prominent peak at 4.52 eV, where its cross-section for each volume is 163 μm² per μm³ and ε is −2.9 + 2.7i for the polarisation that absorbs most. The sphere's plasmon needs ε₁ near −3.5 and a small ε₂.", "From 0.65 eV to 0.70 eV, ε₁ is negative for one polarisation and positive for another. But to count as hyperbolic it has to be larger in size than ε₂ in both, and no such range is 0.05 eV wide. Within that stretch it comes nearest at 0.67 eV, where ε is −4.9 + 81i across c and 3.4 + 65i along c."]}, "run_times": {"this_property": ["r²SCAN single point with independent-particle optics (4 atoms, 1,296 k-points, 324-point k-mesh for the optics, 95 bands, k·p interpolation between the k-points, spin-polarised): 4.6 min on 4 vCPUs (Intel Xeon)."]}}